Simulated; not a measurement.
{"title": "HCl turning OH into H₂O, with H₂O as the proton's relay, on hydroxylated anatase TiO₂(001), with 4.7 terminal OH per nm²", "sort": "an anion's removal by an acid", "process": "chemical etching, by neutral molecules or atoms in a vacuum, with no ions, light or solvent", "equation": "*Ti + *OH + HCl(g) + H₂O(g) → *Ti–Cl + H₂O(g) + H₂O(g)", "notation": "A star marks an atom that is bound to the rest of the solid, a dot a dangling bond, and (g) one molecule or atom in the gas.", "surface": "hydroxylated anatase TiO₂(001), with 4.7 terminal OH per nm².", "molecules": ["HCl, hydrogen chloride", "H₂O, water"], "series": [{"series": "A molecule parts over two of the surface's atoms (the proton's relay: H₂O; the surface: hydroxylated anatase TiO₂(001), with 4.7 terminal OH per nm²; the atoms to which its halves are drawn: Ti and OH)", "what_changes": "the etchant", "here": "HCl"}, {"series": "A molecule parts over two of the surface's atoms (the etchant: HCl; the surface: hydroxylated anatase TiO₂(001), with 4.7 terminal OH per nm²; the atoms to which its halves are drawn: Ti and OH)", "what_changes": "the proton's relay", "here": "H₂O"}, {"series": "A molecule parts over two of the surface's atoms (the etchant: HCl; the proton's relay: H₂O; the atoms to which its halves are drawn: a cation and OH)", "what_changes": "the surface and its site", "here": "hydroxylated anatase TiO₂(001), with 4.7 terminal OH per nm²; Ti and OH"}], "method": {"slab": "The slab was cut from the bulk crystal, with 4 trilayers, of which the lowest 2 are held. Split water has opened every third row of its Ti–O–Ti bridges, at places that were sought with the learned potential PET-MAD and ranked in r²SCAN+rVV10. Its back has the same ending, which is held too. For this record DFT relaxed all but the 63 held atoms of the slab's 126 (Ti₃₆H₁₂O₇₈), in a periodic cell of 11.33 by 11.33 Å at 90° (1.28 nm²) that is 27.5 Å high.", "dft": "Plane-wave PAW DFT, with a cutoff of 540 eV (around which the plane waves fade out), a 2×2 mesh of k-points shifted from Γ by 0.5 and 0.5 of a step, Gaussian smearing of 0.01 eV and a dipole correction. Each gas is one molecule in a box, at the same cutoff. Structures were converged on r²SCAN+rVV10's own forces, to 0.03 eV/Å unless a doubt says otherwise, by our optimiser, in which a learned potential only chooses the next point. Each energy is then a single point with a search for lower electronic states, magnetic ones included. The values in HSE06-D3(BJ), rev-vdW-DF2, RPBE and ωB97M-V are such single points on r²SCAN+rVV10's structures, and not those methods' own minima or saddles. RPBE has no dispersion term, so can put a state that dispersion binds, as it does a large adsorbed molecule, far too high.", "search": "Paths were searched with the potential PET-MAD (PET-MAD-S 1.6, learned from r²SCAN without spin), with D3(BJ) added. From 3 choices of reacting atoms it relaxed 228 poses with the bonds half made, tried to climb from 37 of them to saddles, and drove the bonds from 16 other starts, and found 25 paths, repeats included. The choices were of these sorts: over two bonded atoms; over two atoms that aren't bonded. 4 of the lowest paths were then tried in DFT. The record gives one that runs downhill from the gas if there is one, and otherwise the lowest, preferring those without side reactions. Each saddle has a negative curvature in DFT, and was followed down on both sides. A lower path, or another reaction altogether, may exist. Any barrier between the gas and the path's start wasn't searched for in DFT. Beside those counts, a second search from 38 new starts, with another learned potential, offered DFT two further paths. The lowest product was also sought by a second search, from new starts.", "zero_point_terms": "They are harmonic, from the vibrations of 19 atoms at and around the reacting bonds, with all the others held.", "warnings": "The optimiser's points go through the program's interface for dynamics, which can warn of a trajectory's energy whenever the search jumps to an unrelated structure. A real change of electronic state at a given structure shows against its single point, and is then listed as a doubt."}, "known_errors": ["This sort of step hasn't been checked against measurements. Where 17 saddles from the same search were set against experiments, mostly for small molecules on silicon and metals, r²SCAN+rVV10's energy from the gas was off by 0.38 eV on average (70% of their mean size), and too low in 16.", "In a random 44 steps with a whole barrier, a harder search from another seed moved that by a mean 0.04 eV (3%), and lowered no highest saddle by over 0.05 eV, but in two it found only a barrier 0.3 or 0.5 eV (5 or 48%) higher. Of eight with a partial or stray path, it lowered one by 1.05 eV (75% of those barriers' mean). Of 11 with no barrier, it gave a saddle in one. ", "Energies are electronic ones, extrapolated to no smearing, with no zero-point, thermal or entropy terms and no spin–orbit coupling. They hold for this slab and coverage, and the slab's size wasn't varied for this case."], "doubts": ["Some of these results are doubtful; see the notes after them."], "reacting_bonds": {"mechanism_searched": "The molecule's Cl goes to Ti. Its H goes to OH, which leaves as H₂O. The proton goes by way of H₂O, which takes it and gives up one of its own.", "site_and_mechanism": "over two atoms that aren't bonded", "bonds_to_form": ["Ti103–Cl127", "O129–H128", "O117–H130"], "bonds_to_break": ["Cl127–H128", "O129–H130"], "bonds_free_to_break_or_stay": ["O117–Ti107"]}, "outcome": "One saddle was found on the path. The step's largest rise is from the path's end to the products apart.", "values": [{"quantity": "barrier, for a later part of the step", "definition": "The energy of the saddle less that of the path's start. Each method takes its own largest such value, among the sound states that it calculated, so in RPBE and ωB97M-V it's from the adsorbed complex to the saddle.", "eV": {"r²SCAN+rVV10": 0.12, "HSE06-D3(BJ)": 0.18, "rev-vdW-DF2": 0.18, "RPBE": 0.52, "ωB97M-V": 0.2}, "agreement": "The slab's 4 methods with dispersion span 0.08 eV, or 67% of r²SCAN+rVV10's value.", "zero_point_term_to_add_eV": {"r²SCAN+rVV10": -0.01}}, {"quantity": "saddle's energy from the gas, for a later part of the step", "definition": "The energy of the saddle less that of the reactants apart. It's negative where the saddle lies below the gas's level.", "eV": {"r²SCAN+rVV10": -1.14, "HSE06-D3(BJ)": -1.03, "rev-vdW-DF2": -0.97, "RPBE": -0.03, "ωB97M-V": -0.74}, "agreement": "The slab's 4 methods with dispersion agree on the sign, and span 0.40 eV, or 35% of r²SCAN+rVV10's value.", "zero_point_term_to_add_eV": {"r²SCAN+rVV10": 0.21}}, {"quantity": "reverse barrier, for a part of the step", "definition": "The energy of the saddle less that of the path's end.", "eV": {"r²SCAN+rVV10": 0.47, "HSE06-D3(BJ)": 0.41, "rev-vdW-DF2": 0.38, "RPBE": 0.34, "ωB97M-V": 0.71}, "agreement": "The slab's 4 methods with dispersion span 0.33 eV, or 70% of r²SCAN+rVV10's value.", "zero_point_term_to_add_eV": {"r²SCAN+rVV10": -0.04}}, {"quantity": "largest rise", "definition": "Each method's own largest rise from one state to a later one, between the reactants and the products, among the states that it calculated. In r²SCAN+rVV10 it's from the path's end to the products apart.", "eV": {"r²SCAN+rVV10": 1.55, "HSE06-D3(BJ)": 1.28, "rev-vdW-DF2": 1.3, "RPBE": 0.52, "ωB97M-V": 1.39}, "agreement": "The slab's 4 methods with dispersion span 0.27 eV, or 17% of r²SCAN+rVV10's value.", "zero_point_term_to_add_eV": {"r²SCAN+rVV10": -0.22}}, {"quantity": "adsorption energy", "definition": "The energy of the adsorbed complex less that of the reactants apart. It's negative where the gas binds, before it reacts. Only places near the reacting sites were searched.", "eV": {"HSE06-D3(BJ)": -1.16, "rev-vdW-DF2": -1.1, "RPBE": -0.55, "ωB97M-V": -0.94}, "zero_point_term_to_add_eV": {"r²SCAN+rVV10": 0.18}}, {"quantity": "reaction energy", "definition": "The energy of the products apart less that of the reactants apart. It's negative where the step releases energy. The surface after was relaxed from this path's end, and may not be in its lowest form.", "eV": {"r²SCAN+rVV10": -0.06, "HSE06-D3(BJ)": -0.15, "rev-vdW-DF2": -0.05, "RPBE": -0.06, "ωB97M-V": -0.06}, "agreement": "The slab's 4 methods with dispersion agree on the sign, and span 0.10 eV. RPBE, without dispersion, has the same sign as r²SCAN+rVV10.", "zero_point_term_to_add_eV": {"r²SCAN+rVV10": 0.04}}, {"quantity": "reaction energy before anything leaves", "definition": "The energy of the path's end less that of the reactants apart.", "eV": {"r²SCAN+rVV10": -1.62, "HSE06-D3(BJ)": -1.44, "rev-vdW-DF2": -1.35, "RPBE": -0.37, "ωB97M-V": -1.45}, "agreement": "The slab's 4 methods with dispersion agree on the sign, and span 0.27 eV, or 17% of r²SCAN+rVV10's value. RPBE, without dispersion, has the same sign as r²SCAN+rVV10.", "zero_point_term_to_add_eV": {"r²SCAN+rVV10": 0.25}}, {"quantity": "desorption energy of what leaves", "definition": "The energy of the products apart less that of the path's end. It includes the surface's relaxation afterwards, and no barrier to it was searched for.", "eV": {"r²SCAN+rVV10": 1.55, "HSE06-D3(BJ)": 1.28, "rev-vdW-DF2": 1.3, "RPBE": 0.31, "ωB97M-V": 1.39}, "agreement": "The slab's 4 methods with dispersion agree on the sign, and span 0.27 eV, or 17% of r²SCAN+rVV10's value. RPBE, without dispersion, has the same sign as r²SCAN+rVV10.", "zero_point_term_to_add_eV": {"r²SCAN+rVV10": -0.22}}], "notes": ["A separate search over sites and conformers found no product of this equation alone that lies more than 0.05 eV below this path's.", "No rate is given, since the barrier or the vibrations that were calculated don't support one."], "states": {"about": "All of these are r²SCAN+rVV10's, unless a key names another method. An atom's number is its place in the cell, and a bonded neighbour is any atom within about 1.3 times the sum of the covalent radii, which at a saddle can be a mere contact. Energies count from the surface before the step, with any arriving gas far away. An imaginary wavenumber is from DFT's curvature along a direction that the optimiser's model gave, so its size is a lower limit. Stiff vibrations are the harmonic ones above 1300 cm⁻¹, of the atoms around the reacting bonds alone. A slab's gap and edges are those of the whole thin slab at its k-points, surface states and underside included, so they aren't the material's own. Those points omit Γ, so they can overstate even the slab's gap, and serve only to compare states. Where a molecule has no bound empty level, its LUMO is a state of its box. The dipole is the whole cell's, and is positive where its positive end is on top.", "in_order": [{"state": "the surface before the step", "is": "a minimum", "lengths_Å": {"O117–Ti107": 1.77}, "stiff_vibrations_per_cm": [2971, 3632], "bonded_neighbours_Å": {"Ti103": "O110 1.80, O115 1.85, O97 1.92, O93 1.94, O86 2.01", "Ti107": "O117 1.77, O114 1.80, O95 1.96, O99 1.98, O88 2.03", "O117": "H120 1.00, Ti107 1.77"}, "bader_charges_e": {"Ti103": 2.32, "Ti107": 2.31, "O117": -1.17}, "gap_eV": {"r²SCAN+rVV10": 3.1, "HSE06-D3(BJ)": 4.25}, "band_edges_from_the_vacuum_eV": {"r²SCAN+rVV10": {"highest_filled": -8.0, "lowest_empty": -4.9}, "HSE06-D3(BJ)": {"highest_filled": -8.79, "lowest_empty": -4.54}}, "dipole_e_Å": 0.01}, {"state": "the first arriving gas", "is": "a molecule of HCl", "lengths_Å": {"Cl127–H128": 1.28}, "stiff_vibrations_per_cm": [2974], "bonded_neighbours_Å": {"Cl127": "H128 1.28", "H128": "Cl127 1.28"}, "bader_charges_e": {"Cl127": -0.29, "H128": 0.29}, "homo_lumo_gap_eV": {"r²SCAN+rVV10": 7.77, "HSE06-D3(BJ)": 8.29}}, {"state": "the second arriving gas", "is": "a molecule of H₂O", "lengths_Å": {"O129–H130": 0.96}, "stiff_vibrations_per_cm": [1642, 3811, 3913], "bonded_neighbours_Å": {"O129": "H130 0.96, H131 0.96", "H130": "O129 0.96"}, "bader_charges_e": {"O129": -1.13, "H130": 0.57}, "homo_lumo_gap_eV": {"r²SCAN+rVV10": 7.22, "HSE06-D3(BJ)": 7.97}}, {"state": "the adsorbed complex", "is": "a minimum off the path, the lowest that was found with the gas whole, which may lie at another site", "lengths_Å": {"O129–H128": 3.19, "Cl127–H128": 1.34, "O129–H130": 0.97, "O129–H125": 1.47, "H128–O119": 1.62}, "stiff_vibrations_per_cm": [1672, 2193, 2927, 3459, 3598, 3628], "bonded_neighbours_Å": {"O119": "H122 1.01, Ti108 1.80", "H125": "O118 1.05", "Cl127": "H128 1.34", "H128": "Cl127 1.34", "O129": "H130 0.97, H131 0.98", "H130": "O129 0.97"}, "bader_charges_e": {"O119": -1.17, "H125": 0.65, "Cl127": -0.45, "H128": 0.42, "O129": -1.2, "H130": 0.61, "sum over the atoms from the gas": 0.0}, "gap_eV": {"r²SCAN+rVV10": 2.83, "HSE06-D3(BJ)": 3.88}, "dipole_e_Å": -0.3}, {"state": "the path's start", "is": "a minimum", "energy_eV": -1.26, "lengths_Å": {"Ti103–Cl127": 4.45, "O129–H128": 1.08, "O117–H130": 1.57, "Cl127–H128": 1.73, "O129–H130": 1.01, "O117–Ti107": 1.81}, "stiff_vibrations_per_cm": [1330, 1645, 1717, 1895, 2797, 2882, 3104, 3528], "bonded_neighbours_Å": {"Ti103": "O110 1.80, O115 1.84, O97 1.93, O93 1.94, O86 2.01", "Ti107": "O114 1.78, O117 1.81, O95 1.96, O99 1.98, O88 2.01", "O117": "H120 1.01, Ti107 1.81", "Cl127": "none", "H128": "O129 1.08", "O129": "H131 1.00, H130 1.01, H128 1.08", "H130": "O129 1.01"}, "bader_charges_e": {"Ti103": 2.32, "Ti107": 2.31, "O117": -1.19, "Cl127": -0.67, "H128": 0.6, "O129": -1.21, "H130": 0.66, "sum over the atoms from the gas": 0.04}, "gap_eV": {"r²SCAN+rVV10": 1.65, "HSE06-D3(BJ)": 2.6}, "dipole_e_Å": -0.52}, {"state": "the saddle", "is": "a saddle", "energy_eV": -1.14, "lengths_Å": {"Ti103–Cl127": 3.11, "O129–H128": 1.03, "O117–H130": 1.43, "Cl127–H128": 1.9, "O129–H130": 1.05, "O117–Ti107": 1.82}, "angles_deg": {"H128–Cl127–Ti103": 109, "Cl127–H128–O129": 169, "H130–O129–H128": 102, "O129–H130–O117": 168, "Ti107–O117–H130": 131}, "imaginary_wavenumber_per_cm": 58, "stiff_vibrations_per_cm": [1352, 1687, 1747, 2159, 2533, 2611, 3002, 3259], "bonded_neighbours_Å": {"Ti103": "O110 1.81, O115 1.84, O97 1.94, O86 2.01, O93 2.03", "Ti107": "O114 1.77, O117 1.82, O95 1.96, O99 1.97, O88 2.03", "O117": "H120 1.03, Ti107 1.82", "Cl127": "none", "H128": "O129 1.03", "O129": "H131 1.01, H128 1.03, H130 1.05", "H130": "O129 1.05"}, "bader_charges_e": {"Ti103": 2.33, "Ti107": 2.31, "O117": -1.19, "Cl127": -0.69, "H128": 0.62, "O129": -1.22, "H130": 0.66}, "gap_eV": {"r²SCAN+rVV10": 2.02, "HSE06-D3(BJ)": 2.96}, "dipole_e_Å": -0.28}, {"state": "the path's end", "is": "a minimum", "energy_eV": -1.62, "lengths_Å": {"Ti103–Cl127": 2.37, "O129–H128": 0.96, "O117–H130": 1.01, "Cl127–H128": 4.71, "O129–H130": 1.58, "O117–Ti107": 2.05}, "stiff_vibrations_per_cm": [1624, 1658, 2898, 3420, 3509, 3757, 3865], "bonded_neighbours_Å": {"Ti103": "O110 1.83, O97 1.91, O93 1.98, O86 2.07, O115 2.14, Cl127 2.37", "Ti107": "O114 1.81, O95 1.93, O88 1.99, O99 2.00, O117 2.05, O115 2.12", "O117": "H120 0.98, H130 1.01, Ti107 2.05", "Cl127": "Ti103 2.37", "H128": "O129 0.96", "O129": "H128 0.96, H131 0.98", "H130": "O117 1.01"}, "bader_charges_e": {"Ti103": 2.33, "Ti107": 2.37, "O117": -1.25, "Cl127": -0.65, "H128": 0.59, "O129": -1.2, "H130": 0.67}, "gap_eV": {"r²SCAN+rVV10": 2.54, "HSE06-D3(BJ)": 3.66}, "dipole_e_Å": 0.22, "other_bonds_since_the_reactants": "Ti107–O115 formed"}, {"state": "the surface after the step", "is": "a minimum", "lengths_Å": {"Ti103–Cl127": 2.3}, "stiff_vibrations_per_cm": [3427], "bonded_neighbours_Å": {"Ti103": "O110 1.74, O93 1.92, O97 1.94, O86 2.01, Cl127 2.30", "Ti107": "O115 1.75, O114 1.80, O95 1.97, O99 1.98, O88 2.02", "Cl127": "Ti103 2.30"}, "bader_charges_e": {"Ti103": 2.26, "Ti107": 2.31, "Cl127": -0.61}, "gap_eV": {"r²SCAN+rVV10": 3.1, "HSE06-D3(BJ)": 4.25}, "band_edges_from_the_vacuum_eV": {"r²SCAN+rVV10": {"highest_filled": -8.31, "lowest_empty": -5.22}, "HSE06-D3(BJ)": {"highest_filled": -9.1, "lowest_empty": -4.86}}, "dipole_e_Å": -0.22, "other_bonds_since_the_reactants": "Ti107–O115 formed, and Ti103–O115 parted"}, {"state": "the first leaving gas", "is": "a molecule of H₂O", "lengths_Å": {"O117–H130": 0.96}, "stiff_vibrations_per_cm": [1642, 3812, 3913], "bonded_neighbours_Å": {"O117": "H120 0.96, H130 0.96", "H130": "O117 0.96"}, "bader_charges_e": {"O117": -1.14, "H130": 0.57}, "homo_lumo_gap_eV": {"r²SCAN+rVV10": 7.22, "HSE06-D3(BJ)": 7.97}}, {"state": "the second leaving gas", "is": "a molecule of H₂O", "lengths_Å": {"O129–H128": 0.96}, "stiff_vibrations_per_cm": [1643, 3809, 3912], "bonded_neighbours_Å": {"H128": "O129 0.96", "O129": "H128 0.96, H131 0.96"}, "bader_charges_e": {"H128": 0.57, "O129": -1.13}, "homo_lumo_gap_eV": {"r²SCAN+rVV10": 7.22, "HSE06-D3(BJ)": 7.97}}]}, "structures": {"about": "Positions in Å of the reacting groups and the atoms that hold them, with the vacuum along +z. The minima and saddles are r²SCAN+rVV10's. The slab is periodic in its plane, so two bonded atoms may be printed a cell apart.", "the path's start": "O86 3.77 5.61 13.53; O88 3.76 1.82 13.55; O93 1.89 6.12 14.96; O95 5.67 1.63 15.06; O97 5.63 5.81 15.11; O99 1.87 1.75 15.10; Ti103 3.76 6.10 15.48; Ti107 3.77 1.44 15.53; O110 3.81 7.78 16.13; O114 3.76 -0.24 16.12; O115 3.32 4.93 16.82; O117 3.86 2.46 17.02; H120 3.68 3.45 16.99; Cl127 5.92 5.17 19.25; H128 5.78 3.45 19.07; O129 5.74 2.41 18.79; H130 4.94 2.35 18.16; H131 6.53 2.29 18.19", "the saddle": "O86 3.79 5.60 13.60; O88 3.76 1.80 13.55; O93 1.88 6.20 14.95; O95 5.65 1.63 15.07; O97 5.67 5.77 15.10; O99 1.86 1.71 15.11; Ti103 3.80 5.99 15.56; Ti107 3.76 1.37 15.54; O110 3.79 7.71 16.13; O114 3.76 -0.30 16.11; O115 3.05 4.62 16.53; O117 3.81 2.34 17.08; H120 3.49 3.31 16.95; Cl127 5.24 5.70 18.31; H128 5.53 3.85 18.66; O129 5.64 2.83 18.66; H130 4.84 2.51 18.05; H131 6.46 2.62 18.11", "the path's end": "O86 3.78 5.70 13.50; O88 3.76 1.73 13.51; O93 1.90 5.80 15.08; O95 5.67 1.81 15.08; O97 5.66 5.76 15.07; O99 1.84 1.76 15.10; Ti103 3.82 5.87 15.56; Ti107 3.79 1.65 15.50; O110 3.76 7.67 15.89; O114 3.76 -0.12 15.92; O115 3.52 3.75 15.52; O117 4.04 2.14 17.47; H120 4.07 3.11 17.59; Cl127 4.31 5.39 17.84; H128 6.18 1.50 19.73; O129 6.05 1.24 18.81; H130 4.75 1.73 18.06; H131 6.78 1.64 18.30"}, "notes_on_the_results": {"doubts": ["The spacing of the opened rows is this cell's, and the slab leaves out the real clean face's reconstruction. One OH in six gives no hydrogen bond.", "At the path's start Cl127–H128 parted already. No saddle was located for that, and one may lie higher.", "One of the potential's lowest adsorbed complexes reacted as DFT relaxed it, by this step or another, so there may be a way with no barrier."]}, "run_times": ["search for the step's paths with the learned potential PET-MAD and D3(BJ) (131 atoms): 9,556 s on 16 vCPUs (AMD EPYC).", "starts for a second search with the learned potential PET-MAD and D3(BJ) (131 atoms): 618 s on 8 vCPUs (AMD EPYC).", "searches for saddles and their ends with a learned potential, and not DFT (131 atoms): 116 s on one shared H100.", "single points on a second search's paths with the learned potential PET-MAD and D3(BJ) (131 atoms): 553 s on 4 vCPUs (AMD EPYC).", "r²SCAN+rVV10 relaxation, with the learned potential PET-MAD choosing the steps, 14 runs (125 to 131 atoms): 83 to 945 s each on 16 vCPUs (AMD EPYC, Intel Xeon).", "r²SCAN+rVV10 single point, with a search for lower electronic states, 17 runs (125 to 131 atoms): 236 to 754 s each on 16 vCPUs (AMD EPYC, Intel Xeon, Intel Xeon 6975P-C, Intel Xeon Platinum 8259CL, Intel Xeon Platinum 8488C).", "r²SCAN+rVV10 relaxation of a molecule in the DFT code, with the learned potential PET-MAD choosing the steps, 4 runs (2 to 3 atoms): 9 to 31 s each on 8 vCPUs (AMD EPYC).", "r²SCAN+rVV10 single point of a molecule in the DFT code, with a search for lower electronic states, 4 runs (2 to 3 atoms): 13 to 25 s each on 8 vCPUs (AMD EPYC, Intel Xeon).", "r²SCAN+rVV10 search for saddles and their ends in the DFT code, with the learned potential PET-MAD choosing the steps (131 atoms): 1,948 s on 16 vCPUs (AMD EPYC).", "search for the lowest product with the learned potential PET-MAD and D3(BJ), 2 runs (128 to 131 atoms): 413 to 936 s each on 16 vCPUs (AMD EPYC, Intel Xeon).", "first guesses at the step's saddles with the learned potential PET-MAD and D3(BJ) (128 atoms): 506 s on 16 vCPUs (AMD EPYC).", "relaxations with a learned potential, and not DFT (125 atoms): 35 s on one shared H100.", "checks of the proposed structures with the learned potential PET-MAD and D3(BJ) (128 atoms): 70 s on 8 vCPUs (AMD EPYC).", "relaxations with the learned potential PET-MAD and D3(BJ) (125 atoms): 74 s on 8 vCPUs (AMD EPYC).", "rev-vdW-DF2 single point of a molecule in the DFT code, with a search for lower electronic states, 4 runs (2 to 3 atoms): 9 to 12 s each on 8 vCPUs (AMD EPYC).", "RPBE single point of a molecule in the DFT code, with a search for lower electronic states, 4 runs (2 to 3 atoms): 6 to 14 s each on 8 vCPUs (AMD EPYC).", "HSE06-D3(BJ) single point of a molecule in the DFT code, with a search for lower electronic states, 4 runs (2 to 3 atoms): 11 to 21 s each on 8 vCPUs (AMD EPYC, Intel Xeon).", "ωB97M-V single point of a molecule in the DFT code, with a search for lower electronic states, 4 runs (2 to 3 atoms): 30 to 58 s each on 8 vCPUs (AMD EPYC, Intel Xeon).", "rev-vdW-DF2 single point, with a search for lower electronic states, 2 runs (126 to 131 atoms): 130 to 192 s each on 16 vCPUs (AMD EPYC).", "RPBE single point, with a search for lower electronic states, 2 runs (126 to 131 atoms): 94 to 148 s each on 16 vCPUs (AMD EPYC, Intel Xeon).", "HSE06-D3(BJ) single point, with a search for lower electronic states, 2 runs (126 to 131 atoms): 29 to 34 s each on one H200.", "ωB97M-V single point, with a search for lower electronic states, 2 runs (126 to 131 atoms): 81 to 90 s each on one H200.", "rev-vdW-DF2 single points on 4 structures in the DFT code, with a search for lower electronic states (131 atoms): 549 s on 16 vCPUs (AMD EPYC).", "RPBE single points on 4 structures in the DFT code, with a search for lower electronic states (131 atoms): 408 s on 16 vCPUs (Intel Xeon).", "HSE06-D3(BJ) single points on 4 structures in the DFT code, with a search for lower electronic states (131 atoms): 122 s on one H200.", "ωB97M-V single points on 4 structures in the DFT code, with a search for lower electronic states (131 atoms): 342 s on one H200.", "r²SCAN+rVV10 force constants by finite differences in the DFT code, 6 runs (125 to 131 atoms): 1,727 to 3,900 s each on 16 vCPUs (AMD EPYC, Intel Xeon).", "r²SCAN+rVV10 force constants by finite differences in the DFT code, 4 runs (2 to 3 atoms): 27 to 65 s each on 8 vCPUs (AMD EPYC)."]}